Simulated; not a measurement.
{"formula": "NH4AlF4", "space_group": "P4_2/mbc", "property": "surface energy and band edges", "of": {"face": "(1 0 2)", "termination": "half a plane of F, with HF2 at 0.11 Å, half a plane of F at 0.42 Å and 3 H at 0.85 Å beneath it as cut"}, "method": {"name": "r²SCAN+rVV10 on a slab, with HSE06 for the band edges that are marked so", "program": "dft", "known_error": "In our tests on ten faces, ionisation energies were on average 0.4 eV off in HSE06 and 0.8 in r²SCAN, and up to 1.1 and 1.7 too low (MgO), and seven faces' affinities 0.3 and 0.4 eV off on average, and up to 0.9 and 1.2; the surface energy is untested."}, "notes": ["The band edges are the crystal's own, and leave out the face's states in the gap.", "Layers, chains or molecules can stay where the learned potential left them, with forces under the limit, so the outer atoms' moves are unsure.", "The cut isn't flat, but goes round some atoms.", "The slab is bare and stoichiometric. A learned potential (PET-OMat) chose its cut and starting positions, from which r²SCAN+rVV10 relaxed it, with its middle held. A reconstruction may have been missed.", "The remaining notes are on the crystal's structure and ground state.", "The gap in r²SCAN+rVV10 is typically 20 to 30% too narrow, by our tests."], "caution": "Some of these results are doubtful; see the notes after them.", "values": {"surface_energy_J_per_m2": 0.7, "ionisation_energy_eV": 9.32, "electron_affinity_eV": 1.42, "ionisation_energy_hse06_eV": 10.44, "electron_affinity_hse06_eV": 0.98, "gap_at_face_eV": 7.1, "filled_surface_states_above_valence_top_eV": 0.52, "empty_surface_states_below_conduction_bottom_eV": 0.28, "tensile_surface_stress_averaged_over_directions_N_per_m": 0.8, "outer_atoms_move_out_from_slab_middle_A": {"F": -0.61}}, "structure": {"cell": {"a": 5.016, "c": 12.609}, "sites": [["N", "4b", 0, 0, 0.25], ["H", "16i", 0.0013, 0.1684, 0.2033], ["Al", "4c", 0, 0.5, 0], ["F", "8f", 0, 0.5, 0.1407], ["F", "8h", 0.1958, 0.1962, 0]], "relaxed_in": "r²SCAN+rVV10", "starting_structure": "a measured one from the Crystallography Open Database", "slab": {"atoms": 200, "thickness_A": 19.6, "surface_cell": {"a": 5.02, "b": 16.11, "gamma": 90.0}}}, "ground_state": {"method": "r²SCAN+rVV10", "program": "dft", "energy_above_hull_meV_per_atom": 0, "magnetic_order": "none"}, "notes_on_the_results": {"notes": ["Relaxing moves F atoms by up to 2.4 Å, so the values are of a face that has rearranged, and may no longer end as it was cut.", "The gap is wider than any in our tests, so the band edges may be off by more than in those.", "The cut breaks 4.9 Al–F (1.82 Å) bonds per nm², besides 9.9 H···F (1.84 Å) hydrogen bonds, for the two new faces together."]}, "run_times": {"this_property": ["The learned potential PET-OMat, first guess at the structure, which DFT may not use (40 atoms): 13 s on 4 vCPUs (AMD EPYC).", "The learned potential PET-OMat, screening and relaxations of candidate slabs, 4 runs: from 5.8 min (at most 128 atoms, 1 face) to 24 min (at most 200 atoms, 8 faces) on 16 vCPUs (AMD EPYC), summing to 50 min.", "r²SCAN+rVV10 relaxation in a fixed cell, 6 runs (cell with vacuum): from 41 s (40 atoms, 16 k-points, 11 steps) to 89 s (120 atoms, 8 k-points, 11 steps) on 16 vCPUs (AMD EPYC), summing to 6.5 min.", "r²SCAN+rVV10 single point, 9 runs (cell with vacuum): from 7 s (40 atoms, 9 k-points) to 80 s (200 atoms, 8 k-points) on 16 vCPUs (AMD EPYC), summing to 4.3 min.", "r²SCAN+rVV10 single point, 3 runs (40 atoms): from 10 s (32 k-points) to 20 s (56 k-points) on 4 vCPUs (AMD EPYC), summing to 47 s.", "r²SCAN+rVV10 single point with band energies, 3 runs (cell with vacuum): from 63 s (80 atoms, 16 k-points, bands at 38 k-points) to 2.4 min (200 atoms, 8 k-points, bands at 18 k-points) on 16 vCPUs (AMD EPYC), summing to 5.5 min.", "r²SCAN+rVV10 single point with band energies, 2 runs (40 atoms, bands at 1 k-point): 8 s (16 k-points) and 8 s (32 k-points) on 4 vCPUs (AMD EPYC).", "HSE06 single point, 4 runs: from 10 s (40 atoms, 16 k-points) to 84 s (120 atoms, 3 k-points, cell with vacuum) on 16 vCPUs (AMD EPYC), summing to 3.1 min.", "Together these used 19 vCPU-hours.", "These runs were for 3 cuts of its faces together."]}}